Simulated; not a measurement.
{"formula": "CsTiI2Cl", "space_group": "Cmcm", "property": "relaxed structure and formation energy", "method": {"name": "r²SCAN+U+rVV10 (U = 1.4 eV on Ti)", "program": "our DFT code", "known_error": "On oxides and halides with a U in our tests, it missed measured formation enthalpies by 0.03 eV per atom and volumes by 2% on average. Its competing phases and elements may have used any of our builds. Put on one zero, their energies agreed within 0.13 meV per atom in nine of ten, but about one magnetic run in fifty ended in another state."}, "notes": ["A learned potential took the relaxation's first steps, and DFT finished it. No distortion of lower symmetry was looked for, except any that an order of spins or orbitals brings, so the crystal may be unstable against one.", "The values with spin–orbit coupling rest on a further run, with no atom moved and the spins started along c. All the others leave it out. In our tests on six compounds, our DFT code and VASP differed by 0.01 eV per atom on average in the coupling's effect on the formation energy.", "The hull is built from a list of measured and predicted phases of these elements, in the same method. Most of those were relaxed by a learned potential and then loosely by DFT, which in a few left the potential's cell as it was.", "The energies of the metals with a U, and of O₂, F₂ and Cl₂, each have a shift that is fitted to measured formation enthalpies.", "The formation energy is relative to bcc Cs, Ti's fitted energy, solid I₂ and Cl₂'s fitted energy.", "Our list of phases has no other structure of this formula, so none was compared.", "Its gap is called direct or indirect in the zone of the magnetic cell, which is twice as large as the crystal's primitive cell and folds its bands.", "In our tests on five chlorides and bromides, the gap in r²SCAN with a U was up to 1.5 eV too narrow.", "r²SCAN+U+rVV10 can choose the wrong magnetic order, or give one to a crystal that really has none."], "caution": "Some of these results are doubtful; see the notes after them.", "structure": {"cell": {"a": 8.216, "b": 13.357, "c": 6.596}, "sites": [["Cs", "4c", 0, 0.3442, 0.25], ["Ti", "4a", 0, 0, 0], ["I", "8g", 0.2485, 0.1, 0.25], ["Cl", "4c", 0, 0.8576, 0.25]], "relaxed_in": "r²SCAN+U+rVV10 (U = 1.4 eV on Ti)", "before_relaxation": {"source": "a calculated one from the Open Quantum Materials Database", "space_group": "Cmcm", "cell": {"a": 8.501, "b": 13.926, "c": 6.303}, "sites": [["Cs", "4c", 0, 0.3333, 0.25], ["Ti", "4a", 0, 0, 0], ["I", "8g", 0.2429, 0.093, 0.25], ["Cl", "4c", 0, 0.8606, 0.25]]}}, "values": {"formation_energy_eV_per_atom": -1.616, "energy_above_hull_meV_per_atom": 0, "band_gap_eV": 2.13, "gap_is_direct": false, "least_direct_gap_eV": 2.18, "density_g_per_cm3": 4.31, "volume_Å3_per_atom": 36.19, "magnetic_order": "antiferromagnetic", "kind_of_order_is_decided_in_this_method": true, "net_moment_μB_per_formula_unit": 0.0, "formation_energy_with_spin_orbit_eV_per_atom": -1.604, "band_gap_with_spin_orbit_eV": 2.12, "dimensions_of_bonding": 3, "is_polar": false, "nearest_neighbours_Å": {"Ti–Cl": 2.52, "Ti–I": 2.94, "Cs–I": 3.85}, "neighbours": {"Cs": "8 I (2 at 3.85, 4 at 3.96 and 2 at 3.99 Å) and 4 Cl (2 at 4.11 and 2 at 4.26 Å) [CsI₈Cl₄ anticuboctahedron]", "Ti": "2 Cl at 2.52 Å (180° apart), 4 I at 2.94 Å and 2 Ti at 3.30 Å [TiCl₂I₄ octahedron]", "I": "2 Ti at 2.94 Å (68° apart) and 4 Cs (1 at 3.85, 2 at 3.96 and 1 at 3.99 Å)", "Cl": "2 Ti at 2.52 Å (82° apart) and 4 Cs (2 at 4.11 and 2 at 4.26 Å)"}, "lowest_mixture_of_other_formulas": [{"formula": "CsTiI3", "space_group": "P6_3/mmc", "share_of_atoms": 0.667, "formation_energy_eV_per_atom": -1.357, "structure_is_from": "the Materials Project"}, {"formula": "CsTiCl3", "space_group": "P6_3/mmc", "share_of_atoms": 0.333, "formation_energy_eV_per_atom": -2.11, "structure_is_from": "the Materials Project"}], "energy_above_that_mixture_meV_per_atom": -8}, "notes_on_the_results": {"notes": ["Through its 4 I and 2 Cl, Ti shares faces with 2 Ti. That count leaves out Cs.", "Occupations of the d shells' natural orbitals, out of 1 for each spin, with U = 1.4 eV on Ti: Ti, majority 0.99, 0.96, 0.16, 0.15, 0.06 and minority 0.14, 0.13, 0.07, 0.05, 0.03.", "The electrons with a U may settle in several states, and this is the lowest that a search found in this cell."]}, "run_times": {"relaxation_and_ground_state": ["The learned potential PET-MAD, first guess at the structure, which DFT may not use (10 atoms): 18 s on 4 vCPUs (AMD EPYC).", "Our DFT code, r²SCAN+U+rVV10 single point, 10 runs: from 21 s (10 atoms, 36 k-points, light settings) to 42 s (20 atoms, 8 k-points, spin-polarised, light settings) on 4 vCPUs (Intel Xeon), summing to 5.0 min.", "Our DFT code, r²SCAN+U+rVV10 single point, 7 runs (20 atoms, spin-polarised, light settings): from 11 s (18 k-points) to 29 s (24 k-points) on 16 vCPUs (Intel Xeon), summing to 2.3 min.", "Our DFT code, r²SCAN+U+rVV10 search for the lowest filling of the orbitals, 2 runs (spin-polarised, light settings): 79 s (20 atoms, 4 k-points) and 14 min (10 atoms, 8 k-points) on 4 vCPUs (Intel Xeon).", "Our DFT code, r²SCAN+U+rVV10 relaxation, 5 runs (spin-polarised): from 18 s (10 atoms, 75 k-points, 2 steps) to 75 s (20 atoms, 60 k-points, 2 steps) on 16 vCPUs (Intel Xeon), summing to 3.5 min.", "Our DFT code, r²SCAN+U+rVV10 single point with band energies, 4 runs (20 atoms, spin-polarised): from 34 s (8 k-points, bands at 12 k-points) to 65 s (60 k-points, bands at 46 k-points) on 16 vCPUs (Intel Xeon), summing to 3.4 min.", "Our DFT code, r²SCAN+U+rVV10+SOC single point with band energies (20 atoms, 8 k-points, bands at 12 k-points): 58 s on 16 vCPUs (Intel Xeon).", "Together these used 4.1 vCPU-hours."]}}